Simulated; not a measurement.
{"formula": "BaZrGe3O9", "space_group": "P-6c2", "property": "Pockels effect", "method": {"name": "r²SCAN perturbation theory for χ⁽²⁾, the Raman tensors, the Born charges and the vibrations at Γ, in a clamped cell at 0 K and at low optical frequency", "program": "The DFT code, with our own scripts for combining those by Veithen, Gonze and Ghosez's formula", "known_error": "In our tests on ten bulk crystals with gaps over 1.5 eV in r²SCAN, a main entry was typically 16% from the measured one and 0.6 to 1.3 times it, but three or four times off against films of AlN and GaN, and other entries were rougher."}, "notes": ["r is in Voigt's notation, with x along a and z along c. Symmetry gives the entries that aren't listed, and all change sign in the inverted crystal.", "Each largest value is over all polarisations of the light and directions of the field. The field's sense, which isn't given, is the one that makes r positive, and its parts' signs follow that.", "A field E changes the refractive index n by −n³rE/2.", "The remaining notes are on the crystal's structure and ground state.", "The gap in r²SCAN is typically 20 to 30% too narrow, by our tests."], "values": {"largest_r_pm_per_V": 0.95, "largest_n3r_pm_per_V": 5.14, "largest_n3r_over_the_permittivity_along_the_field_pm_per_V": 0.53, "of_the_largest_r": {"light_polarised": "along a", "field": "at θ = 90° from z and φ = 90° from x", "electrons_part_pm_per_V": -0.01, "ions_part_pm_per_V": 0.97, "clamped_permittivity_along_the_field": 9.77, "vibrations_that_give_most": [{"frequency_cm-1": 94, "part_pm_per_V": 0.45, "kinetic_energy": "74% on Ba and 16% on Ge"}, {"frequency_cm-1": 388, "part_pm_per_V": 0.29, "kinetic_energy": "78% on O and 16% on Zr"}, {"frequency_cm-1": 108, "part_pm_per_V": 0.26, "kinetic_energy": "65% on Ge and 34% on O"}]}, "r_pm_per_V": {"r22": -0.95}, "electrons_parts_pm_per_V": {"r22": 0.01}, "ions_parts_pm_per_V": {"r22": -0.97}, "refractive_indices_for_light_polarised": {"across c": 1.753, "along c": 1.781}}, "structure": {"cell": {"a": 6.947, "c": 10.492}, "sites": [["Ba", "2a", 0, 0, 0], ["Zr", "2c", "1/3", "2/3", 0], ["Ge", "6k", 0.4386, 0.0428, 0.25], ["O", "6k", 0.4021, 0.2772, 0.25], ["O", "12l", 0.0979, 0.4059, 0.1118]], "relaxed_in": "r²SCAN", "starting_structure": "a calculated one from the Open Quantum Materials Database"}, "ground_state": {"method": "r²SCAN", "program": "dft", "energy_above_hull_meV_per_atom": 12, "magnetic_order": "none"}, "notes_on_the_results": {"notes": ["The electrons' response keeps r²SCAN's own gap, which is about 4.4 eV on its k-mesh, though a mesh can miss the band edges. The cell is clamped, as above its acoustic resonances, so the part that a piezoelectric strain adds is left out.", "The product n³r is largest for about the same light and field as r.", "The ratio of n³r to the clamped permittivity along the field is largest for about the same light and field as r."]}, "run_times": {"this_property": ["r²SCAN DFPT Raman tensors and χ⁽²⁾ with their ground state (28 atoms, 18 k-points, further k-points of its own for the field's response): 5.6 min on 16 vCPUs (Intel Xeon).", "r²SCAN DFPT Γ-point phonons, permittivity and Born charges with their ground state (28 atoms, 48 k-points, further k-points of its own for the field's response): 2.9 min on 16 vCPUs (Intel Xeon).", "Together these used 2.3 vCPU-hours."]}}